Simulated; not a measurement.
{"material": "amorphous SiO₂/largely crystalline HfO₂ with an oxide layer of 50% P and 50% Zr", "family": "dipole layers between amorphous silica and largely crystalline hafnia", "design": {"dopant": "Zr", "codopant": "P", "share": 50}, "added_cations_1e14_per_cm2": {"P": 3.63, "Zr": 3.63}, "method": "Learned potentials made this structure. NEP89 quenched the two films, and PET-MAD relaxed them, and then, with every mass set to 25 u, melted the middle of the stack at 5000 K, held it at 3200 K for 4.5 ps, cooled it to 1400 K in 9 ps and then to 100 K, and relaxed it. r²SCAN at 500 eV (PAW, Γ point, dipole correction) then relaxed it for up to 12 steps, towards 0.12 eV/Å. Atoms tagged 0 stayed where the potentials put them, and those tagged 2 moved as one body. The undoped stacks' and crystalline oxides' values were calculated beforehand in the DFT code, with the same PAW files. A threshold shift is the vacuum step of a blank, which is the same stack with a layer of HfO₂, less this stack's. In trials with P alone, no chain of bonds joined the silica to the hafnia in 3 of 16 cells. The shift of such a cell is that of two separate faces with the oxide between them, and not of a bonded gate stack.", "check_against_measurements": "This method missed its check: for six elements, differences between mean shifts were 0.32 V off, where 0.25 was allowed and predicting no change gives 0.44. That supports a large change's direction, and not its size. The other quantities are unchecked. No measured shift was compared for P. No measured shift was compared for Zr.", "limits": "There is no silicon channel, gate metal or fixed charge, and the layer was put at the interface by hand. The potentials have no explicit long-range electrostatics. PET-MAD's energies favour large dipoles more than r²SCAN's do, so it probably exaggerates differences between layers. The slab's free faces can set its gap. The melt's height is fixed by an assumed volume for each oxide, which the added thickness mostly repeats.", "note": "This is one small glass. Its step scatters from glass to glass by 0.6 to 1.2 V, depending on the layer, so only the mean of many is a prediction. A state's shares are as the DFT code divides it among the atoms, and another division would give other shares.", "zero_of_the_shifts": "The blank only adds HfO₂ to HfO₂, which should shift nothing, yet its vacuum step lies 0.26 ± 0.05 V from that of the stack with no layer, for an unknown cause. So the zero of these shifts is unsure by about that much, and those from the blank were mostly more negative than the measured ones.", "threshold_shift_of_all_cells_V": {"mean": -0.347, "standard_error": 0.082, "cells": 127, "mean_from_the_stack_with_no_layer": -0.082}, "r2SCAN": {"vacuum_step_hafnia_less_silica_eV": -0.979, "slab_gap_eV": 4.267, "highest_filled_state_shares": {"Si": 0.01, "O": 0.94, "Hf": 0.01, "P": 0.0, "Zr": 0.04}, "lowest_empty_state_shares": {"Si": 0.02, "O": 0.31, "Hf": 0.03, "P": 0.01, "Zr": 0.64}, "threshold_shift_V": -0.8, "largest_force_left_eV_per_angstrom": 0.081, "dopants": {"P": {"effective_coordination_number": 3.91, "oxygen_bond_angstrom": 1.538, "share_of_its_oxygens_on_Si": 0.25, "share_of_its_oxygens_on_Hf": 0.31}, "Zr": {"effective_coordination_number": 4.82, "oxygen_bond_angstrom": 2.055, "share_of_its_oxygens_on_Si": 0.33, "share_of_its_oxygens_on_Hf": 0.28}}, "Si_O_Si_bridges": 43, "oxygens_on_one_Si": 10, "O_O_bonds": 0}, "structure_from_the_learned_potentials": {"cell_angstrom": [10.5, 10.5, 30.0], "elements": "Si O O Si O O O O O O O O O O Si O O O O Si O Si O Si O O O Si O O Si O Si Si O O O O O Si O O Si Si Si Si Si O O O O O O Si Si O O O Si Si Si Si O O O O O O Si Si O O O O O Hf O O Hf Hf O O O Hf Hf O Hf O Hf O O Hf O O O O O O O O O O Hf Hf O Hf O Hf Hf Hf O O Hf O O O O O O O O Hf O O O O O O Hf O O Hf O Hf Hf O Hf O Hf Hf Hf O O O O O O O O O P O O Zr O P O O O O P P O O O Zr Zr Zr O O", "tags": "01100000110010110111111101010010011001101110101111100110110000110000011012222112121222122211122222122121112111112111221112112121122211112221212211111111111111111111111111", "positions_angstrom": [[5.218, 5.362, 8.068], [1.474, 6.391, 11.984], [8.74, 3.633, 9.469], [4.324, 3.213, 6.18], [1.137, 1.319, 5.995], [6.629, 0.207, 6.198], [0.399, 10.289, 8.15], [4.559, 6.758, 7.51], [0.872, 4.434, 9.542], [2.114, 0.643, 12.401], [2.836, 3.386, 5.538], [2.194, 7.564, 6.725], [0.61, 8.185, 10.22], [7.838, 1.337, 8.315], [1.978, 3.27, 9.433], [5.418, 4.156, 11.893], [4.456, 1.588, 6.308], [9.011, 9.527, 9.75], [3.929, 7.292, 11.676], [7.968, 0.084, 13.893], [5.299, 5.354, 9.652], [4.42, 9.828, 9.462], [9.486, 7.266, 12.408], [5.274, 4.772, 13.402], [0.028, 6.51, 5.577], [8.255, 10.054, 12.375], [10.154, 7.907, 7.73], [0.108, 6.965, 11.255], [5.563, 3.87, 5.304], [4.366, 4.037, 7.602], [3.701, 0.468, 12.045], [4.326, 9.26, 6.357], [7.028, 4.199, 6.005], [9.818, 4.826, 9.185], [3.247, 5.39, 18.424], [3.38, 8.829, 8.722], [7.637, 2.713, 6.214], [5.453, 8.96, 10.334], [5.418, 3.443, 14.352], [1.472, 2.885, 6.274], [2.67, 7.796, 13.954], [6.442, 7.982, 12.49], [5.075, 8.412, 11.818], [0.607, 7.782, 6.407], [2.896, 6.699, 12.806], [0.201, 0.11, 6.528], [8.895, 0.058, 10.997], [3.763, 5.428, 13.41], [3.7, 0.403, 10.432], [6.608, 0.97, 13.98], [4.447, 1.729, 12.684], [1.792, 2.91, 7.866], [9.182, 0.542, 6.217], [5.041, 3.909, 10.376], [7.689, 2.392, 9.539], [9.522, 5.233, 7.627], [6.143, 2.871, 9.737], [3.464, 3.519, 10.057], [10.381, 8.952, 8.963], [7.81, 1.194, 6.713], [5.103, 0.162, 6.75], [3.623, 8.076, 7.296], [9.688, 6.03, 10.248], [8.147, 1.466, 10.777], [5.194, 0.178, 8.357], [0.514, 9.245, 5.693], [6.644, 5.122, 7.3], [0.252, 3.848, 5.801], [9.777, 5.136, 6.039], [5.274, 1.867, 14.085], [9.109, 1.026, 14.534], [8.309, 4.967, 5.318], [5.508, 1.875, 18.927], [5.389, 8.411, 22.872], [5.39, 5.692, 22.687], [1.892, 6.946, 24.269], [1.891, 5.693, 22.687], [2.641, 10.281, 16.215], [8.744, 5.735, 20.601], [5.387, 1.691, 24.261], [3.733, 6.973, 20.827], [3.637, 0.398, 24.625], [3.624, 9.804, 21.074], [7.138, 9.528, 23.158], [0.139, 4.284, 23.175], [1.886, 3.166, 22.879], [3.529, 8.449, 19.483], [7.135, 2.838, 24.695], [8.886, 1.691, 24.263], [8.888, 3.169, 22.882], [3.502, 1.763, 20.37], [3.774, 3.203, 18.924], [7.208, 9.779, 20.962], [7.138, 8.092, 24.691], [1.882, 0.442, 22.674], [8.893, 5.697, 22.694], [8.885, 0.444, 22.674], [1.891, 8.413, 22.871], [9.202, 7.378, 19.651], [0.136, 2.837, 24.696], [5.387, 0.44, 22.673], [5.5, 4.362, 19.008], [3.638, 4.281, 23.168], [1.843, 0.68, 20.612], [1.725, 3.724, 19.241], [5.317, 5.765, 20.5], [3.64, 8.094, 24.69], [2.02, 5.472, 20.431], [7.066, 3.111, 19.485], [10.31, 3.277, 18.596], [6.951, 6.948, 20.545], [3.706, 4.38, 20.978], [5.39, 6.944, 24.27], [3.179, 7.704, 17.432], [9.126, 6.614, 15.488], [7.113, 1.752, 20.942], [7.135, 0.396, 24.63], [3.642, 5.649, 24.642], [5.346, 9.49, 19.204], [8.907, 9.814, 18.944], [0.425, 2.447, 12.729], [3.64, 9.529, 23.154], [7.067, 4.473, 21.092], [1.965, 9.852, 19.118], [7.14, 5.65, 24.648], [4.66, 5.875, 16.321], [8.89, 8.415, 22.88], [0.102, 9.819, 21.046], [8.875, 0.678, 20.458], [5.389, 3.165, 22.876], [0.147, 5.65, 24.651], [1.885, 1.691, 24.262], [8.649, 4.451, 19.092], [5.377, 0.564, 20.502], [7.226, 8.489, 19.25], [0.207, 1.773, 20.197], [0.14, 9.531, 23.156], [0.134, 0.396, 24.631], [8.892, 6.948, 24.276], [0.197, 8.66, 19.298], [7.138, 4.283, 23.173], [0.003, 2.335, 16.888], [3.636, 2.838, 24.691], [0.144, 8.094, 24.69], [4.394, 9.658, 12.642], [2.037, 1.919, 15.051], [8.62, 1.985, 18.866], [7.868, 9.106, 14.647], [3.163, 2.064, 17.302], [6.591, 5.673, 13.711], [10.333, 5.58, 15.846], [7.521, 8.184, 17.344], [10.134, 4.38, 14.877], [0.041, 2.368, 14.955], [5.106, 6.997, 18.662], [4.094, 6.408, 17.557], [10.288, 5.079, 17.273], [10.474, 0.357, 11.351], [4.428, 1.224, 15.322], [1.552, 7.293, 19.767], [3.022, 1.235, 16.02], [0.961, 1.456, 11.756], [0.155, 9.122, 14.97], [1.108, 6.344, 15.548], [1.411, 2.056, 10.404], [9.141, 8.579, 16.299], [7.863, 7.204, 13.55], [1.789, 8.376, 15.647], [0.109, 4.881, 20.991], [0.322, 8.331, 17.344]]}, "structure_after_r2SCAN": {"cell_angstrom": [10.5, 10.5, 30.0], "elements": "Si O O Si O O O O O O O O O O Si O O O O Si O Si O Si O O O Si O O Si O Si Si O O O O O Si O O Si Si Si Si Si O O O O O O Si Si O O O Si Si Si Si O O O O O O Si Si O O O O O Hf O O Hf Hf O O O Hf Hf O Hf O Hf O O Hf O O O O O O O O O O Hf Hf O Hf O Hf Hf Hf O O Hf O O O O O O O O Hf O O O O O O Hf O O Hf O Hf Hf O Hf O Hf Hf Hf O O O O O O O O O P O O Zr O P O O O O P P O O O Zr Zr Zr O O", "tags": "01100000110010110111111101010010011001101110101111100110110000110000011012222112121222122211122222122121112111112111221112112121122211112221212211111111111111111111111111", "positions_angstrom": [[5.218, 5.362, 8.068], [1.378, 6.293, 11.906], [8.647, 3.638, 9.467], [4.324, 3.213, 6.18], [1.137, 1.319, 5.995], [6.629, 0.207, 6.198], [0.399, 10.289, 8.15], [4.559, 6.758, 7.51], [0.778, 4.357, 9.574], [1.987, 0.504, 12.316], [2.836, 3.386, 5.538], [2.194, 7.564, 6.725], [0.559, 8.182, 10.24], [7.838, 1.337, 8.315], [1.913, 3.227, 9.444], [5.352, 4.059, 11.885], [4.456, 1.588, 6.308], [8.955, 9.498, 9.678], [3.818, 7.238, 11.617], [7.784, -0.022, 13.79], [5.271, 5.322, 9.654], [4.423, 9.82, 9.459], [9.399, 7.212, 12.398], [5.161, 4.677, 13.392], [0.028, 6.51, 5.577], [8.073, 9.943, 12.273], [10.154, 7.907, 7.73], [0.02, 6.937, 11.24], [5.563, 3.87, 5.304], [4.366, 4.037, 7.602], [3.588, 0.388, 12.01], [4.326, 9.26, 6.357], [7.028, 4.199, 6.005], [9.752, 4.803, 9.186], [2.951, 5.122, 18.238], [3.38, 8.829, 8.722], [7.637, 2.713, 6.214], [5.423, 8.929, 10.345], [5.261, 3.34, 14.346], [1.472, 2.885, 6.274], [2.483, 7.693, 13.877], [6.314, 7.865, 12.504], [4.981, 8.337, 11.802], [0.607, 7.782, 6.407], [2.786, 6.612, 12.733], [0.201, 0.11, 6.528], [8.773, -0.001, 10.942], [3.656, 5.343, 13.328], [3.67, 0.386, 10.402], [6.427, 0.864, 13.916], [4.269, 1.675, 12.659], [1.792, 2.91, 7.866], [9.182, 0.542, 6.217], [4.978, 3.871, 10.36], [7.622, 2.378, 9.538], [9.522, 5.233, 7.627], [6.069, 2.834, 9.702], [3.392, 3.505, 10.057], [10.381, 8.952, 8.963], [7.81, 1.194, 6.713], [5.103, 0.162, 6.75], [3.623, 8.076, 7.296], [9.613, 6.039, 10.199], [8.054, 1.433, 10.769], [5.194, 0.178, 8.357], [0.514, 9.245, 5.693], [6.644, 5.122, 7.3], [0.252, 3.848, 5.801], [9.777, 5.136, 6.039], [5.102, 1.771, 14.051], [8.939, 0.95, 14.353], [8.309, 4.967, 5.318], [5.201, 1.585, 18.734], [5.071, 8.113, 22.66], [5.073, 5.394, 22.476], [1.575, 6.648, 24.057], [1.574, 5.395, 22.476], [2.447, 10.064, 16.061], [8.417, 5.449, 20.394], [5.069, 1.393, 24.049], [3.429, 6.685, 20.647], [3.32, 0.1, 24.414], [3.318, 9.514, 20.87], [6.82, 9.23, 22.946], [-0.178, 3.986, 22.963], [1.569, 2.868, 22.667], [3.228, 8.158, 19.302], [6.818, 2.54, 24.483], [8.568, 1.393, 24.052], [8.571, 2.871, 22.67], [3.201, 1.469, 20.19], [3.473, 2.94, 18.764], [6.949, 9.477, 20.693], [6.82, 7.794, 24.479], [1.565, 0.144, 22.462], [8.575, 5.399, 22.482], [8.568, 0.146, 22.463], [1.573, 8.115, 22.659], [8.871, 7.135, 19.517], [-0.181, 2.539, 24.485], [5.07, 0.142, 22.462], [5.202, 4.08, 18.809], [3.321, 3.983, 22.956], [1.532, 0.405, 20.405], [1.435, 3.44, 19.072], [5.005, 5.469, 20.306], [3.323, 7.796, 24.478], [1.709, 5.178, 20.245], [6.765, 2.818, 19.264], [10.014, 3.053, 18.43], [6.63, 6.647, 20.338], [3.401, 4.086, 20.777], [5.072, 6.646, 24.058], [2.896, 7.437, 17.256], [8.912, 6.516, 15.429], [6.826, 1.451, 20.719], [6.818, 0.098, 24.418], [3.325, 5.351, 24.43], [5.035, 9.208, 18.999], [8.649, 9.523, 18.549], [0.367, 2.403, 12.634], [3.322, 9.231, 22.942], [6.757, 4.171, 20.88], [1.658, 9.558, 18.934], [6.822, 5.352, 24.436], [4.373, 5.604, 16.142], [8.572, 8.117, 22.668], [-0.24, 9.546, 20.826], [8.569, 0.374, 20.203], [5.072, 2.867, 22.664], [-0.171, 5.352, 24.439], [1.568, 1.393, 24.05], [8.314, 4.194, 18.864], [5.067, 0.277, 20.289], [6.888, 8.157, 19.015], [-0.105, 1.496, 20.003], [-0.177, 9.233, 22.944], [-0.183, 0.098, 24.419], [8.574, 6.65, 24.064], [-0.08, 8.337, 19.142], [6.821, 3.985, 22.961], [-0.223, 2.144, 16.733], [3.319, 2.54, 24.479], [-0.174, 7.796, 24.478], [4.277, 9.58, 12.613], [1.831, 1.716, 14.904], [8.333, 1.703, 18.645], [7.683, 9.044, 14.603], [2.861, 1.822, 17.178], [6.486, 5.559, 13.713], [10.074, 5.452, 15.738], [7.205, 7.849, 17.123], [9.838, 4.256, 14.756], [-0.152, 2.279, 14.801], [4.812, 6.713, 18.482], [3.798, 6.134, 17.371], [10.071, 4.901, 17.154], [10.342, 0.305, 11.319], [4.233, 1.08, 15.251], [1.26, 6.992, 19.594], [2.795, 1.022, 15.876], [0.871, 1.372, 11.686], [-0.127, 9.034, 14.969], [0.876, 6.153, 15.39], [1.356, 1.952, 10.338], [8.862, 8.621, 16.364], [7.762, 7.093, 13.559], [1.501, 8.184, 15.546], [-0.217, 4.586, 20.759], [0.052, 7.991, 17.214]]}, "run_times": ["melt and quench of 2 cells with the learned potential PET-MAD, 64 runs (170 atoms): 2,089 to 5,265 s each on 4 vCPUs (AMD EPYC, Intel Xeon).", "r²SCAN relaxation, 128 runs (170 atoms): 126 to 1,198 s each on 16 vCPUs (AMD EPYC, Intel Xeon).", "HSE06 single point, 4 runs (170 atoms): 763 to 935 s each on 16 vCPUs (Intel Xeon)."]}